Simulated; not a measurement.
{"formula": "Pd7Cu2", "space_group": "P-31m", "property": "electric field gradients and quadrupole couplings", "method": {"name": "r²SCAN", "program": "our DFT code", "known_error": "In our tests on 74 crystals, 83 quadrupole couplings of various elements lay typically 10% from the measured ones, and within 25% four times in five, though small ones can be far off."}, "notes": ["The gradients are for atoms at rest. Vzz is the tensor's principal value of largest size. A coupling is the size of eQVzz/h, for the isotope's tabulated quadrupole moment Q (Stone, IAEA, INDC(NDS)-0833, 2021). A site's number counts its element's sites in the structure's order."], "caution": "Some of these results are doubtful; see the notes after them.", "values": {"sites": {"Pd1": {"Vzz_1e21_V_per_m2": null}, "Pd2": {"Vzz_1e21_V_per_m2": -1.98, "asymmetry": 0.16, "isotope": "105Pd", "quadrupole_coupling_size_MHz": 31.6, "highest_NQR_line_MHz": 9.42}, "Cu": {"Vzz_1e21_V_per_m2": -0.39, "asymmetry": 0.0, "Vzz_axis": "along c", "isotope": "63Cu", "quadrupole_coupling_size_MHz": 2.06, "highest_NQR_line_MHz": 1.03}}}, "structure": {"cell": {"a": 4.721, "c": 6.644}, "sites": [["Pd", "1a", 0, 0, 0], ["Pd", "6k", 0.3362, 0, 0.3259], ["Cu", "2c", "1/3", "2/3", 0]], "relaxed_in": "r²SCAN", "starting_structure": "a guess, made by putting other elements into a known structure and scaling its cell"}, "ground_state": {"method": "r²SCAN", "program": "our DFT code", "energy_above_hull_meV_per_atom": 13, "magnetic_order": "none"}, "notes_on_the_results": {"notes": ["In 10²¹ V/m², Vzz comes out as +0.03 (asymmetry 0.00) at Pd1. That isn't given as a value, since it changes much with the k-points.", "By Löwdin's projections, Cu's d orbitals hold 9.79 electrons, and dxy + dx²−y² − (dxz + dyz)/2 − dz² is +0.02, with z along the axis of Vzz. These counts move charge from anions to cations, so they compare only between sites with like neighbours, and to about 0.03 electron. A positive imbalance makes Vzz more positive, but uneven p orbitals, which aren't counted, often outweigh it.", "The gradient at Pd2 is what is left of large parts that cancel. In our repeats of gradients over 0.3 × 10²¹ V/m² that passed our other checks, our DFT code's and VASP's sizes differed by over a quarter at 3 of 36 sites of Pd and 12 of 55 of Pt.", "At Pd2, a coarser mesh of k-points may change the gradient by up to a quarter, or by 0.04 × 10²¹ V/m² where it is small.", "The remaining notes are on the crystal's structure and ground state.", "Another structure of this formula, one built by analogy with a form of Pd₄Pt₃Cu₂, in space group C2/m, lies 7 meV per atom below the crystal."]}, "run_times": {"this_property": ["Our DFT code, r²SCAN single point with electric field gradients, 2 runs (9 atoms): 12 s (1,536 k-points) and 47 s (3,000 k-points) on 16 vCPUs (Intel Xeon).", "Our DFT code, r²SCAN single point (9 atoms, 648 k-points): 64 s on 4 vCPUs (Intel Xeon).", "Together these used 20 vCPU-minutes."]}}